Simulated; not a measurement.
{"formula": "RbUO3I", "space_group": "P2_1/m", "property": "spin–orbit splittings at the band edges", "method": {"name": "r²SCAN with spin–orbit coupling", "program": "dft", "known_error": "In our tests on 11 semiconductors with no atom heavier than tellurium, r²SCAN's split-off energies were typically 5% under the measured ones (in Carrier and Wei, arXiv:cond-mat/0403409), while its gaps are usually too narrow, and its spin splittings have had only one test against measurement (Sakano et al., arXiv:1205.3005)."}, "notes": ["The bands, and so the gap, were made self-consistent with spin–orbit coupling, with no atom moved.", "The crystal has an inversion, which with time reversal keeps every level twofold, so no band's spins are split.", "The remaining notes are on the crystal's structure and ground state.", "Where empty 5f levels set the gap, that in r²SCAN+rVV10 can be far narrower than a hybrid functional's, and we haven't tested it against measurement.", "With spin–orbit coupling a gap in r²SCAN+rVV10 is usually too narrow, so it needn't be nearer the real one than the gap without."], "structure": {"cell": {"a": 7.263, "b": 4.215, "c": 9.331, "beta": 102.5}, "sites": [["Rb", "2e", 0.1204, 0.25, 0.219], ["U", "2e", 0.4026, 0.25, 0.841], ["O", "2e", 0.1668, 0.25, 0.8816], ["O", "2e", 0.545, 0.25, 0.0807], ["O", "2e", 0.6316, 0.25, 0.793], ["I", "2e", 0.7401, 0.25, 0.4294]], "relaxed_in": "r²SCAN+rVV10", "starting_structure": "a calculated one, made by putting other elements into a structure from the Materials Project or the Crystallography Open Database and relaxing it with the learned potential PET-OMat"}, "values": {"r²SCAN_gap_without_the_coupling_eV": 1.55, "r²SCAN_gap_with_the_coupling_eV": 1.12, "valence_top_at": "Γ", "conduction_bottom_at": "Γ", "valence_spin_splitting_meV": 0, "valence_spin_splitting_coefficient_α_eV_Å": 0, "conduction_spin_splitting_meV": 0, "conduction_spin_splitting_coefficient_α_eV_Å": 0}, "ground_state": {"method": "r²SCAN+rVV10", "program": "dft", "energy_above_hull_meV_per_atom": 0, "magnetic_order": "none"}, "notes_on_the_results": {"notes": ["Without the coupling, neither edge is a threefold level that lies clear of the other bands, so no split-off energy is given."]}, "run_times": {"this_property": ["r²SCAN single point, 2 runs (12 atoms): 29 s (36 k-points) and 33 s (140 k-points) on 4 vCPUs (Intel Xeon).", "r²SCAN single point with band energies (12 atoms, 36 k-points, bands at 92 k-points): 12 s on 16 vCPUs (Intel Xeon).", "r²SCAN single point with band energies (12 atoms, 36 k-points, bands at 21 k-points): 20 s on 4 vCPUs (Intel Xeon).", "r²SCAN+SOC single point with band energies (12 atoms, 36 k-points, with a search for the band edges over many further k-points): 19 s on 16 vCPUs (Intel Xeon).", "Together these used 14 vCPU-minutes."]}}